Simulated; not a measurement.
{"formula": "Pb(OH)Cl", "space_group": "C2/m", "property": "electronic permittivity and Born charges", "method": {"name": "HSE06 perturbation theory, with the ions held, on the structure from r²SCAN+rVV10", "program": "dft", "known_error": "In our tests of HSE06 on 19 crystals without moments, the electronic permittivity was typically 2% from the measured one, and at worst 35% too low, but no tested crystal was molecular or hydrogen-bonded."}, "notes": ["The indices and the reflectance, at normal incidence, hold well below the gap and above the vibrations, and the polarisability is by Clausius and Mossotti's relation. A single permittivity is a mean over directions, and the single index and the reflectance follow from the mean electronic permittivity. The principal indices are listed lowest first, and the birefringence is their spread.", "Tensors have x along a and y in the plane of a and b, and a Born tensor is that of the atom at its site's listed position, with a row for each direction of the field.", "The structure's stability wasn't tested in HSE06.", "The values leave out spin–orbit coupling.", "The remaining notes are on the crystal's structure and ground state.", "The gap in r²SCAN+rVV10 is typically 20 to 30% too narrow, by our tests.", "With spin–orbit coupling a gap in r²SCAN+rVV10 is usually too narrow, so it needn't be nearer the real one than the gap without."], "caution": "Some of these results are doubtful; see the notes after them.", "structure": {"cell": {"a": 10.811, "b": 3.996, "c": 7.202, "beta": 117.46}, "sites": [["Pb", "4i", 0.1716, 0, 0.2379], ["O", "4i", 0.2002, 0, 0.5875], ["H", "4i", 0.1177, 0, 0.6078], ["Cl", "4i", 0.4334, 0, 0.1928]], "relaxed_in": "r²SCAN+rVV10", "starting_structure": "a measured one from the Crystallography Open Database"}, "values": {"electronic_permittivity": 4.18, "refractive_index": 2.04, "principal_refractive_indices": [1.965, 2.046, 2.116], "birefringence": 0.151, "reflectance_below_the_gap": 0.118, "electronic_polarisability_Å3_per_formula_unit": 8.47, "electronic_permittivity_tensor": [[4.48, 0, 0.02], [0, 4.19, 0], [0.02, 0, 3.86]], "born_charges_e": [{"site": "Pb", "mean": 3.33, "tensor": [[3.16, 0, 0.02], [0, 3.64, 0], [-0.1, 0, 3.18]]}, {"site": "O", "mean": -1.98, "tensor": [[-1.19, 0, 0], [0, -2.51, 0], [0.18, 0, -2.26]]}, {"site": "H", "mean": 0.4, "tensor": [[0.46, 0, -0.11], [0, 0.45, 0], [-0.11, 0, 0.29]]}, {"site": "Cl", "mean": -1.74, "tensor": [[-2.44, 0, 0.1], [0, -1.59, 0], [0.03, 0, -1.21]]}]}, "ground_state": {"method": "r²SCAN+rVV10", "program": "dft", "energy_above_hull_meV_per_atom": 0, "magnetic_order": "none"}, "notes_on_the_results": {"notes": ["Those differ slightly, which adds to the error of any difference between the runs, and can by itself fail a check.", "The field's first k-mesh was too coarse, so HSE06's response is from a finer one.", "Light that passes straight through the layers has indices of 2.046 and 2.116, which differ by 0.070."]}, "run_times": {"this_property": ["HSE06 single point (8 atoms, 24 k-points): 8 s on 16 vCPUs (AMD EPYC).", "HSE06 DFPT permittivity and Born charges with their ground state (8 atoms, 24 k-points): 5.5 min on 16 vCPUs (AMD EPYC).", "HSE06 DFPT permittivity and Born charges with their ground state (8 atoms, 72 k-points, further k-points of its own for the field's response): 51 s on 16 vCPUs (AMD EPYC).", "Together these used 1.7 vCPU-hours."]}}